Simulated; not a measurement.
{"formula": "MnPt2Cu", "space_group": "P4/mmm", "property": "magnetic moments under pressure", "method": {"name": "r²SCAN, from cells of slightly less and more volume with the shape and atoms relaxed, at 0 K", "program": "dft", "known_error": "In our tests of r²SCAN on three strongly magnetic metals, the net moment's fall with pressure was within 12% of the measured one in two of them, but three times too small in YFe₂, and in 29 crystals whose d ln m/d ln V was 1 or more, another meta-GGA found no magnetic order in half, and typically differed by a factor of two in the rest."}, "notes": ["The values leave out spin–orbit coupling.", "The remaining notes are on the crystal's structure and ground state.", "r²SCAN can give a metal moments that are too large, or that the real one lacks, and can choose the wrong order."], "caution": "The crystal's structure or ground state is in some doubt; see the notes after the results.", "values": {"log_moment_slope_with_log_volume": 0.52, "hydrostatic_bulk_modulus_GPa": 192}, "structure": {"cell": {"a": 2.812, "c": 7.107}, "sites": [["Mn", "1a", 0, 0, 0], ["Pt", "2h", 0.5, 0.5, 0.2561], ["Cu", "1b", 0, 0, 0.5]], "relaxed_in": "r²SCAN", "starting_structure": "a calculated one from the Alexandria database"}, "ground_state": {"method": "r²SCAN", "program": "dft", "energy_above_hull_meV_per_atom": 22, "magnetic_order": "antiferromagnetic"}, "notes_on_the_results": {"notes": ["With 2% less and more volume (steps of 0.02 in ln V), and the shape and atoms relaxed, in the same magnetic order, the pressure changes by +4.04 and −3.64 GPa, which is a bulk modulus of 192 GPa. Each 1% of volume changes a by 0.29% and c by 0.41%.", "The integral of the spin density's size, which is 1.08 μB per atom, changes by −1.06% when squeezed and by +1.00% when stretched, so d ln m/d ln V is 0.52.", "The remaining notes are on the crystal's structure and ground state.", "The crystal's relaxation moved far from the starting structure.", "The crystal lies 22 meV per atom above another structure of this formula, one from OQMD in space group P4/mmm too but with its atoms arranged differently."]}, "run_times": {"this_property": ["r²SCAN relaxation in a fixed cell, 7 runs (8 atoms, 800 k-points, spin-polarised): from 6 s (1 step) to 30 s (3 steps) on 16 vCPUs, summing to 93 s."]}}